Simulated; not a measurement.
{"formula": "LaCdB5O10", "space_group": "P2_1/c", "property": "Bader charges", "method": {"name": "r²SCAN, with Bader's analysis of the density", "program": "our DFT code", "known_error": "In our tests on over 100 crystals, our DFT code's and VASP's mean charges of an element differed by 0.01 e in the median, and by about 0.3 e at most, in perchlorates, where our DFT code's match a calculation with all the electrons."}, "notes": ["Sites are numbered by element in the order of the structure's list, and are given only where an element's atoms differ by 0.05 e or more.", "A Bader charge is not an oxidation state: in a salt it's usually smaller, and in an alloy it also counts how the atoms share the space.", "Our own script averages the atoms' charges, and gives any maximum of the density on a bond between two like atoms of a non-metal or metalloid to those atoms.", "The remaining notes are on the crystal's structure and ground state.", "The gap in r²SCAN is typically 20 to 30% too narrow, by our tests."], "structure": {"cell": {"a": 8.786, "b": 7.904, "c": 12.904, "beta": 131.67}, "sites": [["La", "4e", 0.0435, 0.1772, 0.234], ["Cd", "4e", 0.485, 0.5903, 0.876], ["B", "4e", 0.0847, 0.6729, 0.6012], ["B", "4e", 0.1478, 0.6032, 0.9996], ["B", "4e", 0.2745, 0.0304, 0.0567], ["B", "4e", 0.3405, 0.5795, 0.257], ["B", "4e", 0.4755, 0.1747, 0.908], ["O", "4e", 0.0242, 0.7301, 0.9823], ["O", "4e", 0.0949, 0.1098, 0.9228], ["O", "4e", 0.1259, 0.5533, 0.8902], ["O", "4e", 0.1989, 0.7149, 0.2272], ["O", "4e", 0.2213, 0.5297, 0.6383], ["O", "4e", 0.2954, 0.535, 0.1282], ["O", "4e", 0.313, 0.0744, 0.8067], ["O", "4e", 0.3279, 0.6205, 0.5148], ["O", "4e", 0.4233, 0.1693, 0.4226], ["O", "4e", 0.4501, 0.1416, 0.1408]], "relaxed_in": "r²SCAN", "starting_structure": "a measured one from the Crystallography Open Database"}, "values": {"mean_charges_e": {"La": 2.29, "Cd": 1.4, "B": 2.43, "O": -1.58}, "charges_of_unlike_sites_e": {"O1": -1.62, "O2": -1.6, "O3": -1.54, "O4": -1.57, "O5": -1.58, "O6": -1.59, "O7": -1.62, "O8": -1.62, "O9": -1.5, "O10": -1.59}, "mean_basin_volumes_Å3": {"La": 17.7, "Cd": 14.1, "B": 1.3, "O": 12.9}}, "ground_state": {"method": "r²SCAN", "program": "our DFT code", "energy_above_hull_meV_per_atom": 0, "magnetic_order": "none"}, "run_times": {"this_property": ["Our DFT code, r²SCAN single point with Bader charges (68 atoms, 75 k-points): 71 s on 16 vCPUs (AMD EPYC)."]}}